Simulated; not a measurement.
{"formula": "Ba5Hf4S13", "space_group": "I4/mmm", "property": "infrared spectrum", "method": {"name": "r²SCAN+rVV10, from the harmonic vibrations at Γ and the Born charges, with the response to a field in r²SCAN", "program": "dft", "known_error": "In our tests of r²SCAN on 200 measured infrared and Raman lines of 41 crystals, half of the frequencies were within 1.6% and nine in ten within 7%, soft ones worst, but no intensity was compared with a measurement."}, "notes": ["Only a few kinds of bond are examined in naming a mode's motion, so it may also stretch others.", "The lines are at their harmonic, transverse frequencies. Stability away from Γ wasn't calculated. Intensities are areas, averaged over directions and for a mole of the formula as it's written. A relative one has the largest as 100, and is null where symmetry forbids the line. Brackets give the direction of the field that is absorbed. Only the main shares of the kinetic energy are given.", "The values leave out spin–orbit coupling."], "caution": "The crystal's structure or ground state is in some doubt; see the notes after the results.", "values": {"infrared_active_lines": 20, "strongest_line_cm-1": 83, "its_intensity_km_per_mol": 5977, "total_intensity_km_per_mol": 20129, "highest_polar_longitudinal_frequency_cm-1": 423, "lines": [{"frequency_cm-1": 26, "symmetry": "Eg", "relative_intensity": null, "raman_active": true, "kinetic_energy": "Ba 42%, Hf 42%, S 16%"}, {"frequency_cm-1": 30, "symmetry": "Eu (⊥ c)", "relative_intensity": 0, "raman_active": false, "kinetic_energy": "Ba 48%, Hf 40%"}, {"frequency_cm-1": 39, "symmetry": "Eg", "relative_intensity": null, "raman_active": true, "kinetic_energy": "Ba 53%, Hf 38%"}, {"frequency_cm-1": 46, "symmetry": "Eu (⊥ c)", "relative_intensity": 0, "raman_active": false, "kinetic_energy": "Ba 99%"}, {"frequency_cm-1": 55, "symmetry": "Eg", "relative_intensity": null, "raman_active": true, "kinetic_energy": "Hf 52%, Ba 43%"}, {"frequency_cm-1": 55, "symmetry": "Eu (⊥ c)", "relative_intensity": 3, "raman_active": false, "kinetic_energy": "Ba 54%, Hf 39%"}, {"frequency_cm-1": 59, "symmetry": "A2u (∥ c)", "relative_intensity": 0, "raman_active": false, "kinetic_energy": "Ba 77%, Hf 17%"}, {"frequency_cm-1": 63, "symmetry": "A1g", "relative_intensity": null, "raman_active": true, "kinetic_energy": "Ba 78%"}, {"frequency_cm-1": 66, "symmetry": "Eu (⊥ c)", "relative_intensity": 2, "raman_active": false, "kinetic_energy": "Ba 49%, Hf 36%"}, {"frequency_cm-1": 67, "symmetry": "Eg", "relative_intensity": null, "raman_active": true, "kinetic_energy": "Ba 52%, Hf 39%"}, {"frequency_cm-1": 77, "symmetry": "A2u (∥ c)", "relative_intensity": 0, "raman_active": false, "kinetic_energy": "Ba 53%, Hf 34%"}, {"frequency_cm-1": 80, "symmetry": "A1g", "relative_intensity": null, "raman_active": true, "kinetic_energy": "Hf 72%, Ba 17%"}, {"frequency_cm-1": 83, "symmetry": "Eu (⊥ c)", "relative_intensity": 100, "raman_active": false, "kinetic_energy": "S 75%, Hf 24%"}, {"frequency_cm-1": 87, "symmetry": "A2u (∥ c)", "relative_intensity": 0, "raman_active": false, "kinetic_energy": "Ba 80%, Hf 15%"}, {"frequency_cm-1": 90, "symmetry": "Eu (⊥ c)", "relative_intensity": 1, "raman_active": false, "kinetic_energy": "S 90%"}, {"frequency_cm-1": 91, "symmetry": "Eg", "relative_intensity": null, "raman_active": true, "kinetic_energy": "S 91%"}, {"frequency_cm-1": 101, "symmetry": "A1g", "relative_intensity": null, "raman_active": true, "kinetic_energy": "Ba 93%"}, {"frequency_cm-1": 103, "symmetry": "Eg", "relative_intensity": null, "raman_active": true, "kinetic_energy": "S 88%"}, {"frequency_cm-1": 108, "symmetry": "B2u", "relative_intensity": null, "raman_active": false, "kinetic_energy": "S 100%"}, {"frequency_cm-1": 112, "symmetry": "Eu (⊥ c)", "relative_intensity": 0, "raman_active": false, "kinetic_energy": "S 97%"}, {"frequency_cm-1": 118, "symmetry": "Eu (⊥ c)", "relative_intensity": 22, "raman_active": false, "kinetic_energy": "S 89%"}, {"frequency_cm-1": 120, "symmetry": "A2u (∥ c)", "relative_intensity": 23, "raman_active": false, "kinetic_energy": "S 37%, Hf 33%, Ba 30%"}, {"frequency_cm-1": 120, "symmetry": "Eg", "relative_intensity": null, "raman_active": true, "kinetic_energy": "S 90%"}, {"frequency_cm-1": 123, "symmetry": "B1g", "relative_intensity": null, "raman_active": true, "kinetic_energy": "S 100%"}, {"frequency_cm-1": 124, "symmetry": "A2u (∥ c)", "relative_intensity": 29, "raman_active": false, "kinetic_energy": "S 45%, Hf 39%, Ba 16%"}, {"frequency_cm-1": 124, "symmetry": "A1g", "relative_intensity": null, "raman_active": true, "kinetic_energy": "Hf 73%, S 24%"}, {"frequency_cm-1": 134, "symmetry": "Eg", "relative_intensity": null, "raman_active": true, "kinetic_energy": "S 99%"}, {"frequency_cm-1": 141, "symmetry": "B2u", "relative_intensity": null, "raman_active": false, "kinetic_energy": "S 100%"}, {"frequency_cm-1": 141, "symmetry": "B1g", "relative_intensity": null, "raman_active": true, "kinetic_energy": "S 100%"}, {"frequency_cm-1": 142, "symmetry": "Eu (⊥ c)", "relative_intensity": 0, "raman_active": false, "kinetic_energy": "S 100%"}, {"frequency_cm-1": 201, "symmetry": "A1g", "relative_intensity": null, "raman_active": true, "kinetic_energy": "S 77%, Hf 21%"}, {"frequency_cm-1": 202, "symmetry": "A2u (∥ c)", "relative_intensity": 0, "raman_active": false, "kinetic_energy": "S 84%"}, {"frequency_cm-1": 207, "symmetry": "A1g", "relative_intensity": null, "raman_active": true, "kinetic_energy": "S 81%"}, {"frequency_cm-1": 310, "symmetry": "A2u (∥ c)", "relative_intensity": 44, "raman_active": false, "kinetic_energy": "S 96%", "motion": "stretches Hf–S"}, {"frequency_cm-1": 345, "symmetry": "A1g", "relative_intensity": null, "raman_active": true, "kinetic_energy": "S 93%", "motion": "stretches Hf–S"}, {"frequency_cm-1": 348, "symmetry": "Eg", "relative_intensity": null, "raman_active": true, "kinetic_energy": "S 96%", "motion": "stretches Hf–S"}, {"frequency_cm-1": 348, "symmetry": "Eu (⊥ c)", "relative_intensity": 34, "raman_active": false, "kinetic_energy": "S 96%", "motion": "stretches Hf–S"}, {"frequency_cm-1": 350, "symmetry": "Eg", "relative_intensity": null, "raman_active": true, "kinetic_energy": "S 96%", "motion": "stretches Hf–S"}, {"frequency_cm-1": 351, "symmetry": "Eu (⊥ c)", "relative_intensity": 73, "raman_active": false, "kinetic_energy": "S 96%", "motion": "stretches Hf–S"}, {"frequency_cm-1": 392, "symmetry": "A2u (∥ c)", "relative_intensity": 5, "raman_active": false, "kinetic_energy": "S 94%", "motion": "stretches Hf–S"}, {"frequency_cm-1": 413, "symmetry": "A1g", "relative_intensity": null, "raman_active": true, "kinetic_energy": "S 95%", "motion": "stretches Hf–S"}, {"frequency_cm-1": 422, "symmetry": "A2u (∥ c)", "relative_intensity": 0, "raman_active": false, "kinetic_energy": "S 98%", "motion": "stretches Hf–S"}]}, "structure": {"cell": {"a": 4.965, "c": 45.407}, "sites": [["Ba", "2a", 0, 0, 0], ["Ba", "4e", 0, 0, 0.1072], ["Ba", "4e", 0, 0, 0.211], ["Hf", "4e", 0, 0, 0.3339], ["Hf", "4e", 0, 0, 0.4449], ["S", "2b", 0, 0, 0.5], ["S", "4e", 0, 0, 0.2792], ["S", "4e", 0, 0, 0.3903], ["S", "8g", 0, 0.5, 0.0546], ["S", "8g", 0, 0.5, 0.1632]], "relaxed_in": "r²SCAN+rVV10", "starting_structure": "a calculated one from the Materials Project"}, "ground_state": {"method": "r²SCAN+rVV10", "program": "dft", "energy_above_hull_meV_per_atom": 14, "magnetic_order": "none"}, "notes_on_the_results": {"notes": ["By symmetry, the optical modes are 8A1g + 2B1g + 10Eg, seen in Raman spectra alone; 9A2u + 11Eu, seen in infrared spectra alone; and 2B2u, seen in neither.", "The Born charges, as means over directions and each element's atoms, are 2.83 for Ba, 7.06 for Hf and −3.26 for S. A line's dipole needn't follow from the mean Born charges, since their principal values run from −6.02 to −1.85 for S.", "The remaining notes are on the crystal's structure and ground state.", "At its size, the gap in r²SCAN+rVV10 is typically 20 to 40% too narrow, by our tests, and can be under half the real one."]}, "run_times": {"this_property": ["r²SCAN+rVV10 finite-difference Γ-point phonons with their ground state, 2 runs (22 atoms): 3.3 min (49 k-points) and 15 min (200 k-points) on 16 vCPUs (AMD EPYC).", "r²SCAN DFPT permittivity and Born charges with their ground state (22 atoms, 49 k-points, 121-point k-mesh for the density and further k-points of its own for the field's response): 3.0 min on 16 vCPUs (AMD EPYC).", "Together these used 5.7 vCPU-hours."]}}